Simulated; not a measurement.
{"formula": "Sc5As4S", "space_group": "I4/m", "property": "optical response and colour of a metal", "method": {"name": "r²SCAN", "program": "our DFT code", "known_error": "In our tests on 21 metals, its reflectance near 633 nm missed the measured one by 4 percentage points in the median, but by 19 to 28 in copper, TiN and AuAl₂, and in an earlier test by 38 in VN."}, "notes": ["The spectrum is that of independent particles, without local fields or spin–orbit coupling. The free electrons' damping isn't calculated, but taken as 0.1 eV. The transitions between bands are smeared by 0.1 eV, and their lifetimes, which would smooth peaks and dips, are left out.", "A reflectance is a flat surface's at normal incidence, and the colour is that of its mirror reflection in daylight. They and ε are means over polarisations. The film is free-standing and has that mean ε, and the sunlight is AM1.5G. The sphere is far smaller than the wavelength, and a value for a range is a mean over photon energy.", "The lowest plasmon is taken as the first energy at which ε₁ rises through zero with an ε₂ under 2, or under 5 if that zero is sharp. The strongest peak of energy loss can lie far higher."], "values": {"unscreened_plasma_energy_of_free_electrons_eV": 3.53, "polarisation_of_plasmon_and_onset": "none, as they are those of the mean ε", "lowest_plasmon_eV": 0.9, "interband_onset_eV": null, "width_of_clear_window_above_plasmon_eV": 0.0, "reflectance_percent": {"450 nm": 38, "550 nm": 39, "633 nm": 37, "650 nm": 37}, "permittivity_at_633_nm": {"ε1": 9.7, "ε2": 10}, "interband_ε2": {"0.5 eV": 1.9, "0.75 eV": 1.1, "1 eV": 2.7, "1.25 eV": 6.1, "1.5 eV": 8.6, "2 eV": 10, "3 eV": 11, "5 eV": 8.4}, "colour_CIELAB": {"L*": 68, "a*": -1, "b*": 0, "C*": 1}, "sunlight_absorbed_by_an_opaque_piece_percent": 60, "daylight_through_a_10_nm_film_percent": 36, "width_of_hyperbolic_range_eV": 0.0, "absorption_of_a_small_sphere_in_water_um2_per_um3": {"400 to 700 nm": 12, "700 to 1350 nm": 5.6}, "mean_interband_ε2_from_800_to_2500_nm": 4.0}, "structure": {"cell": {"a": 8.578, "c": 5.427}, "sites": [["Sc", "2a", 0, 0, 0], ["Sc", "8h", 0.2005, 0.3994, 0], ["As", "8h", 0.0994, 0.7008, 0], ["S", "2b", 0, 0, 0.5]], "relaxed_in": "r²SCAN", "starting_structure": "a guess, made by putting other elements into another crystal's structure, and relaxing or resizing it with learned potentials"}, "ground_state": {"method": "r²SCAN", "program": "our DFT code", "energy_above_hull_meV_per_atom": 0, "magnetic_order": "none"}, "notes_on_the_results": {"notes": ["The free electrons' plasma energy is 3.53 eV (3.5 across c and 3.6 along c). With the transitions between bands, the lowest plasmon lies at 0.90 eV, where the mean ε₁ rises through zero and ε₂, with the free electrons' part, is 3.6. With such a loss a zero counts only if its width is under a fifth of its energy, and this one's width is 0.16 eV, which depends on the assumed damping. By axis, the lowest plasmons are: 0.90 eV across c and none under 8 eV (a zero at 0.88 eV is too damped) along c.", "Up to 8 eV, the mean ε₂ of the transitions between bands has a local peak of 12 at 2.4 eV. It is already over 1 at 0.3 eV, the lowest energy that is looked at, so no onset is given. It is over 1 at the plasmon, so no clear window, in which it would stay under 1, opens there.", "Between 0.5 and 5 eV, a small sphere of it in water absorbs with its most prominent peak at 0.83 eV, where its cross-section for each volume is 24 μm² per μm³ and ε is −3.7 + 3.5i for the polarisation that absorbs most. By 5 eV that cross-section has risen further, to 56. The sphere's plasmon needs ε₁ near −3.5 and a small ε₂.", "From 5.90 eV to 6.11 eV, ε₁ is negative for one polarisation and positive for another, and that is the widest of several such stretches. But to count as hyperbolic it has to be larger in size than ε₂ in both, and no such range is 0.05 eV wide. Within that stretch it comes nearest at 5.96 eV, where ε is −0.60 + 6.2i across c and 0.30 + 6.0i along c.", "The remaining notes are on the crystal's structure and ground state.", "An estimate puts this formula's other structure higher. It rests on a stored DFT result in ABINIT's r²SCAN, shifted by a fit to the scale of our DFT code's r²SCAN. Only the shift depends on a structure that a learned potential relaxed."]}, "run_times": {"this_property": ["Our DFT code, r²SCAN single point with independent-particle optics (10 atoms, 320 k-points, 83 empty bands): 54 min on 4 vCPUs (AMD EPYC)."]}}